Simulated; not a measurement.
{"title": "the first reaction of H• near the Si–Ge dimer bond of (*Ge)₂(*GeF)SiF, on Si₀.₅Ge₀.₅(100)-(2×1), with one F on each dimer atom, at site 4", "sort": "an etchant's first reaction at a bond", "process": "chemical etching, by neutral molecules or atoms in a vacuum, with no ions, light or solvent", "equation": "the surface + H(g) → H (on the site's own Si53), with the surface's Ge45–Si53 parted", "notation": "A star marks an atom that is bound to the rest of the solid, a dot a dangling bond, and (g) one molecule or atom in the gas.", "surface": "Si₀.₅Ge₀.₅(100)-(2×1), with one F on each dimer atom. It was made from the H-ended face, with F in place of each H.", "molecules": ["H, hydrogen atom"], "method": {"slab": "The slab was cut from the bulk crystal, with 7 atomic layers and an H-capped back. The lowest 2 layers and their H are held. For this record DFT relaxed all but the 32 held atoms of the slab's 80 (Ge₂₈Si₂₈H₁₆F₈), in a periodic cell of 11.07 by 11.07 Å at 90° (1.22 nm²) that is 25 Å high.", "dft": "Plane-wave PAW DFT, with a cutoff of 570 eV (around which the plane waves fade out), a 2×2 mesh of k-points shifted from Γ by 0.5 and 0.5 of a step, Gaussian smearing of 0.01 eV and a dipole correction. Each gas is one molecule in a box, at the same cutoff. Structures were converged on r²SCAN+rVV10's own forces, to 0.03 eV/Å unless a doubt says otherwise, by our optimiser, in which a learned potential only chooses the next point. Each energy is then a single point with a search for lower electronic states, magnetic ones included. The values in HSE06-D3(BJ), rev-vdW-DF2 and RPBE are such single points on r²SCAN+rVV10's structures, and not those methods' own minima or saddles. RPBE has no dispersion term, so can put a state that dispersion binds, as it does a large adsorbed molecule, far too high.", "search": "Paths were searched with the potential PET-MAD (PET-MAD-S 1.6, learned from r²SCAN without spin), with D3(BJ) added. From 2 choices of reacting atoms it relaxed 80 poses with the bonds half made, tried to climb from 4 of them to saddles, and drove the bonds from 10 other starts, and found 4 paths, repeats included. The choices were of these sorts: at the reacting atom; at its neighbour. One of the lowest paths was then tried in DFT. A lower path, or another reaction altogether, may exist. Any barrier between the gas and the path's start wasn't searched for in DFT. Beside those counts, a second search from 25 new starts, with another learned potential, offered DFT no further path. Paths that begin after some other reaction were refused.", "clusters": "A value “on a cluster” is the slab's in HSE06-D3(BJ), plus the named method's less HSE06-D3(BJ)'s on H16FGe4Si5, which is cut from each structure around the reacting atoms, with H on its 15 cut bonds. A gas is its own cluster. Those runs are the DFT code's, all-electron and scalar-relativistic, with the functionals in x2c-TZVPPall with added diffuse functions, and with no counterpoise correction. Whatever the cluster leaves out, such as most of a molecule's binding by dispersion, stays the hybrid's. As a test of the cut, the change from r²SCAN+rVV10 to HSE06-D3(BJ) in the reaction energy differs by 0.02 eV between cluster and slab, or 2% of that value.", "zero_point_terms": "They are harmonic, from the vibrations of 6 atoms at and around the reacting bonds, with all the others held.", "warnings": "The optimiser's points go through the program's interface for dynamics, which can warn of a trajectory's energy whenever the search jumps to an unrelated structure. A real change of electronic state at a given structure shows against its single point, and is then listed as a doubt."}, "known_errors": ["For five abstractions of H from silanes and germane by H or Br atoms in the gas, whose measured activation energies are 0.03 to 0.22 eV, r²SCAN+rVV10 and HSE06-D3(BJ) gave no barrier, and CCSD(T) on r²SCAN+rVV10's paths was 67% too low, so all missed our mark. The highest step of one atom's removal didn't predict the measured activation energies of eight whole etches of Si and SiO₂, and missed our mark. Three of those, all by halogens or their atoms, had a stage for which no path to a stable product was found, and the other five were off by 0.8 eV on average (about 80%).", "In a random 44 steps with a whole barrier, a harder search from another seed moved that by a mean 0.04 eV (3%), and lowered no highest saddle by over 0.05 eV, but in two it found only a barrier 0.3 or 0.5 eV (5 or 48%) higher. Of eight with a partial or stray path, it lowered one by 1.05 eV (75% of those barriers' mean). Of 11 with no barrier, it gave a saddle in one. ", "Energies are electronic ones, extrapolated to no smearing, with no zero-point, thermal or entropy terms and no spin–orbit coupling. They hold for this slab and coverage, and the slab's size wasn't varied for this case.", "Only this bond was searched, so the etchant may react more easily at another. "], "doubts": ["Semilocal DFT spreads an unpaired electron too widely, which usually lowers a radical's barriers, and can remove them.", "The alloy is one random arrangement, with each layer half Ge and every dimer Si–Ge, whereas Ge gathers at a real face.", "Some of these results are doubtful; see the notes after them."], "reacting_bonds": {"mechanism_searched": "A search for the cleavage of just this bond found no path from the whole etchant and surface. So this one asked only for the radical's binding to either of its atoms, and the equation tells what followed. A further try then did find a path for that cleavage, which has a record of its own.", "how_the_search_began": "at the reacting atom", "bonds_to_form": ["Si53–H81"]}, "outcome": "No barrier was found along this path. DFT followed it downhill to the reacted state. It starts 0.06 eV below the reactants apart, with the gas's nearest atom 2.7 Å from one of the surface's.", "values": [{"quantity": "barrier from the path's start to its end", "definition": "No saddle was found, in r²SCAN+rVV10. The other methods didn't test that.", "eV": {"r²SCAN+rVV10": 0.0}}, {"quantity": "reaction energy", "definition": "The energy of the path's end less that of the reactants apart. It's negative where the step releases energy. The product is the minimum in which this path ends, and may not be the lowest.", "eV": {"r²SCAN+rVV10": -1.33, "HSE06-D3(BJ)": -1.2, "ωB97M-V on a cluster": -1.33}, "zero_point_term_to_add_eV": {"r²SCAN+rVV10": 0.2}}], "states": {"about": "All of these are r²SCAN+rVV10's, unless a key names another method. An atom's number is its place in the cell, and a bonded neighbour is any atom within about 1.3 times the sum of the covalent radii, which at a saddle can be a mere contact. Energies count from the surface before the step, with any arriving gas far away. Stiff vibrations are the harmonic ones above 1300 cm⁻¹, of the atoms around the reacting bonds alone. Bader's charges are left out where their basins were doubtful, and on a slab with covalent bonds between like atoms, where their signs can mislead. Löwdin's are on another scale, and are too positive by the electrons that their orbitals miss, as their mean shows. Atoms' moments are Hirshfeld's. A slab's gap and edges are those of the whole thin slab at its k-points, surface states and underside included, so they aren't the material's own. Those points omit Γ, so they can overstate even the slab's gap, and serve only to compare states. The dipole is the whole cell's, and is positive where its positive end is on top.", "in_order": [{"state": "the surface before the step", "is": "a minimum", "bonded_neighbours_Å": {"Si53": "F77 1.59, Ge46 2.38, Ge45 2.39, Ge50 2.46"}, "loewdin_charges_e": {"Si53": 0.78, "mean of all atoms": 0.04}, "gap_eV": {"r²SCAN+rVV10": 1.4, "HSE06-D3(BJ)": 1.82}, "band_edges_from_the_vacuum_eV": {"r²SCAN+rVV10": {"highest_filled": -7.02, "lowest_empty": -5.61}, "HSE06-D3(BJ)": {"highest_filled": -7.36, "lowest_empty": -5.54}}, "dipole_e_Å": -1.38}, {"state": "the arriving gas", "is": "an atom of H", "bonded_neighbours_Å": {"H81": "none"}, "loewdin_charges_e": {"H81": 0.0, "mean of all atoms": 0.0}, "moments_muB": {"molecule": 1.0, "H81": 1.0}}, {"state": "the path's start", "is": "no minimum, but the point from which DFT's free relaxation began, as the potential's search placed it", "energy_eV": -0.06, "lengths_Å": {"Si53–H81": 3.6}}, {"state": "the path's end", "is": "a minimum", "energy_eV": -1.33, "lengths_Å": {"Si53–H81": 1.49}, "stiff_vibrations_per_cm": [2200], "bonded_neighbours_Å": {"Si53": "H81 1.49, F77 1.60, Ge46 2.43, Ge50 2.44", "H81": "Si53 1.49"}, "loewdin_charges_e": {"Si53": 0.83, "H81": -0.05, "mean of all atoms": 0.04}, "moments_muB": {"cell": 1.0, "Ge45": 0.45}, "gap_eV": {"r²SCAN+rVV10": 0.49, "HSE06-D3(BJ)": 0.83}, "other_bonds_since_the_reactants": "Ge45–Si53 parted"}]}, "structures": {"about": "Positions in Å of the reacting groups and the atoms that hold them, with the vacuum along +z. The minima and saddles are r²SCAN+rVV10's. The slab is periodic in its plane, so two bonded atoms may be printed a cell apart.", "the path's start": "Ge45 9.66 4.22 13.85; Ge46 12.37 6.94 13.95; Ge50 8.81 7.76 15.09; Si53 10.54 6.01 15.15; F77 10.88 5.55 16.63; H81 11.23 7.62 18.29", "the path's end": "Ge45 9.69 4.20 13.78; Ge46 12.28 6.93 14.02; Ge50 8.73 7.90 15.14; Si53 10.70 6.66 15.85; F77 10.46 5.21 16.47; H81 11.26 7.48 16.95"}, "notes_on_the_results": {"doubts": ["By the path's end, Ge45–Si53 parted too. The search didn't ask for that, and the energies include it.", "The program warned of the electronic state or energy of the path's end (changed spin)."]}, "run_times": ["r²SCAN+rVV10 relaxation, with the learned potential PET-MAD choosing the steps, 7 runs (80 to 81 atoms): 42 to 1,063 s each on 16 vCPUs (AMD EPYC, Intel Xeon, Intel Xeon 6975P-C).", "r²SCAN+rVV10 single point, with a search for lower electronic states, 11 runs (80 to 81 atoms): 64 to 626 s each on 16 vCPUs (AMD EPYC, AMD EPYC 9755, AMD EPYC 9R45, Intel Xeon, Intel Xeon 6975P-C).", "search for the step's paths with the learned potential PET-MAD and D3(BJ), 2 runs (81 atoms): 405 to 876 s each on 16 vCPUs (AMD EPYC).", "starts for a second search with the learned potential PET-MAD and D3(BJ), 2 runs (81 atoms): 84 to 113 s each on 8 vCPUs (Intel Xeon).", "searches for saddles and their ends with a learned potential, and not DFT, 2 runs (81 atoms): 38 to 101 s each on one shared H100.", "r²SCAN+rVV10 relaxation of a molecule in the DFT code, with the learned potential PET-MAD choosing the steps (1 atoms): 28 s on 8 vCPUs (AMD EPYC).", "r²SCAN+rVV10 single point of a molecule in the DFT code, with a search for lower electronic states (1 atoms): 33 s on 8 vCPUs (AMD EPYC).", "r²SCAN+rVV10 search for saddles and their ends in the DFT code, with the learned potential PET-MAD choosing the steps, 2 runs (81 atoms): 2,996 to 19,869 s each on 16 vCPUs (Intel Xeon).", "search for the lowest product with the learned potential PET-MAD and D3(BJ) (81 atoms): 185 s on 16 vCPUs (AMD EPYC).", "rev-vdW-DF2 single point of a molecule in the DFT code, with a search for lower electronic states (1 atoms): 14 s on 8 vCPUs (AMD EPYC).", "RPBE single point of a molecule in the DFT code, with a search for lower electronic states (1 atoms): 9 s on 8 vCPUs (AMD EPYC).", "HSE06-D3(BJ) single point of a molecule in the DFT code, with a search for lower electronic states (1 atoms): 10 s on 8 vCPUs (AMD EPYC).", "rev-vdW-DF2 single point, with a search for lower electronic states, 4 runs (80 to 81 atoms): 61 to 258 s each on 16 vCPUs (AMD EPYC).", "RPBE single point, with a search for lower electronic states, 4 runs (80 to 81 atoms): 67 to 256 s each on 16 vCPUs (AMD EPYC, Intel Xeon).", "HSE06-D3(BJ) single point, with a search for lower electronic states (80 atoms): 24 s on one H200.", "HSE06-D3(BJ) single point, with a search for lower electronic states, 3 runs (81 atoms): 864 to 1,411 s each on 16 vCPUs (AMD EPYC 9755, Intel Xeon).", "r²SCAN+rVV10 force constants by finite differences in the DFT code, 5 runs (80 to 81 atoms): 299 to 3,932 s each on 16 vCPUs (AMD EPYC, AMD EPYC 9755, Intel Xeon).", "r²SCAN+rVV10 force constants by finite differences in the DFT code (1 atoms): 32 s on 8 vCPUs (AMD EPYC).", "single points of a molecule or a capped cluster in HSE06-D3(BJ), ωB97M-V, r²SCAN+rVV10, in a triple-zeta basis, in the DFT code, 5 runs (1 to 26 atoms): 4 to 135 s each on 8 vCPUs (AMD EPYC, Intel Xeon).", "search for open lines to the bond with the learned potential PET-MAD and D3(BJ) (81 atoms): 227 s on 16 vCPUs (AMD EPYC).", "r²SCAN+rVV10 search for a direct attack in the DFT code, with the learned potential PET-MAD choosing the steps, 5 runs (81 atoms): 980 to 2,312 s each on 16 vCPUs (AMD EPYC, Intel Xeon).", "first guesses at the step's saddles with the learned potential PET-MAD and D3(BJ) (81 atoms): 214 s on 16 vCPUs (AMD EPYC).", "relaxations with a learned potential, and not DFT (81 atoms): 16 s on one shared H100.", "checks of the proposed structures with the learned potential PET-MAD and D3(BJ) (81 atoms): 15 s on 8 vCPUs (AMD EPYC).", "search for an intact product with the learned potential PET-MAD and D3(BJ) (81 atoms): 192 s on 16 vCPUs (Intel Xeon)."]}